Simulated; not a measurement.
{"formula": "BaSnO2", "space_group": "P2_1/c", "property": "electric field gradients and quadrupole couplings", "method": {"name": "r²SCAN", "program": "dft", "known_error": "In our tests on 74 crystals, 83 quadrupole couplings of various elements lay typically 10% from the measured ones, and within 25% four times in five, though small ones can be far off."}, "notes": ["The gradients are for atoms at rest. Vzz is the tensor's principal value of largest size. A coupling is the size of eQVzz/h, for the isotope's tabulated quadrupole moment Q (Stone, IAEA, INDC(NDS)-0833, 2021). A site's number counts its element's sites in the structure's order.", "Spin–orbit coupling is left out, which can move the gradients at and beside Sn. In our tests it moved some heavy elements' by next to nothing, and Bi's in Bi₂Se₃ by over half.", "The remaining notes are on the crystal's structure and ground state.", "The gap in r²SCAN is typically 20 to 30% too narrow, by our tests."], "values": {"sites": {"Ba": {"Vzz_1e21_V_per_m2": 5.09, "asymmetry": 0.42, "isotope": "137Ba", "quadrupole_coupling_size_MHz": 29.0, "highest_NQR_line_MHz": 14.9}, "Sn": {"Vzz_1e21_V_per_m2": -25.6, "asymmetry": 0.33}, "O1": {"Vzz_1e21_V_per_m2": 4.81, "asymmetry": 0.2, "Vzz_axis": "along a (towards a neighbouring Sn)", "isotope": "17O", "quadrupole_coupling_size_MHz": 2.98, "highest_NQR_line_MHz": 0.886}, "O2": {"Vzz_1e21_V_per_m2": 6.74, "asymmetry": 0.23, "Vzz_axis": "at 19° to its shortest bond (to Sn)", "isotope": "17O", "quadrupole_coupling_size_MHz": 4.17, "highest_NQR_line_MHz": 1.24}}}, "structure": {"cell": {"a": 5.268, "b": 11.015, "c": 5.464, "beta": 92.37}, "sites": [["Ba", "4e", 0.0149, 0.1263, 0.2418], ["Sn", "4e", 0.4893, 0.6285, 0.7556], ["O", "4e", 0.1221, 0.1288, 0.7329], ["O", "4e", 0.448, 0.6979, 0.1063]], "relaxed_in": "r²SCAN", "starting_structure": "a calculated one from the Open Quantum Materials Database"}, "ground_state": {"method": "r²SCAN", "program": "dft", "energy_above_hull_meV_per_atom": 89, "magnetic_order": "none"}, "notes_on_the_results": {"notes": ["By Löwdin's projections, O1's p orbital along the axis of Vzz holds 1.58 electrons, and the two across it 1.72 each on average; O2's p orbital along the axis of Vzz holds 1.54 electrons, and the two across it 1.74 each on average. These counts move charge from anions to cations, so they compare only between sites with like neighbours, and to about 0.03 electron. In our tests such counts followed large changes of a gradient, but not always those of about 10%."]}, "run_times": {"this_property": ["r²SCAN single point with electric field gradients (16 atoms, 128 k-points): 8 s on 16 vCPUs (AMD EPYC).", "r²SCAN single point (16 atoms, 128 k-points): 13 s on 16 vCPUs (AMD EPYC).", "Together these used 5.6 vCPU-minutes."]}}